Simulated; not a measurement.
{"formula": "PbZnCl4", "space_group": "I4_1/amd", "property": "relaxed structure and formation energy", "method": {"name": "r²SCAN+rVV10", "program": "dft"}, "notes": ["A learned potential took the relaxation's first steps, and DFT finished it. No distortion of lower symmetry was looked for, except any that an order of spins or orbitals brings, so the crystal may be unstable against one.", "The values with spin–orbit coupling rest on a further run, with no atom moved. All the others leave it out. In our tests on four compounds of Pb, formation energies lay 0.12 eV per atom below measured enthalpies on average without the coupling, and 0.03 below with it.", "The hull is built from a list of measured and predicted phases of these elements, in the same method. Most of those were relaxed by a learned potential and then loosely by DFT, which in a few left the potential's cell as it was.", "Without spin–orbit coupling, which lowers free atoms of Tl, Pb, Bi and Po, the cohesive energy is too high.", "The formation energy is relative to fcc Pb, hcp Zn and Cl₂ molecules.", "Our list of phases has no other structure of this formula, so none was compared.", "Without spin–orbit coupling, the gap in r²SCAN+rVV10 of a halide of Tl or Pb is typically about 10% too narrow.", "With spin–orbit coupling a gap in r²SCAN+rVV10 is usually too narrow, so it needn't be nearer the real one than the gap without."], "values": {"formation_energy_eV_per_atom": -1.402, "energy_above_hull_meV_per_atom": 41, "cohesive_energy_eV_per_atom": 3.07, "band_gap_eV": 4.42, "gap_is_direct": false, "least_direct_gap_eV": 4.45, "density_g_per_cm3": 4.06, "volume_Å3_per_atom": 28.27, "magnetic_order": "none", "formation_energy_with_spin_orbit_eV_per_atom": -1.346, "band_gap_with_spin_orbit_eV": 3.64, "least_direct_gap_with_spin_orbit_eV": 3.73, "dimensions_of_bonding": 3, "is_polar": false, "nearest_neighbours_Å": {"Zn–Cl": 2.25, "Pb–Cl": 2.93}, "neighbours": {"Pb": "8 Cl (4 at 2.93 and 4 at 3.07 Å)", "Zn": "4 Cl at 2.25 Å [ZnCl₄ tetrahedron, angles 98 to 115°]", "Cl": "1 Zn at 2.25 Å and 2 Pb at 2.93 and 3.07 Å"}, "lowest_mixture_of_other_formulas": [{"formula": "PbCl2", "space_group": "Pnma", "share_of_atoms": 0.5, "formation_energy_eV_per_atom": -1.464, "structure_is_from": "the Materials Project"}, {"formula": "ZnCl2", "space_group": "P4_2/nmc", "share_of_atoms": 0.5, "formation_energy_eV_per_atom": -1.424, "structure_is_from": "the Materials Project"}], "energy_above_that_mixture_meV_per_atom": 41}, "structure": {"origin_choice": 2, "cell": {"a": 9.17, "c": 8.068}, "sites": [["Pb", "4a", 0, 0.75, 0.125], ["Zn", "4b", 0, 0.25, 0.375], ["Cl", "16h", 0, 0.0644, 0.1917]], "relaxed_in": "r²SCAN+rVV10", "before_relaxation": {"source": "a calculated one from the Alexandria database", "space_group": "I4_1/amd", "origin_choice": 2, "cell": {"a": 9.331, "c": 8.187}, "sites": [["Pb", "4a", 0, 0.75, 0.125], ["Zn", "4b", 0, 0.25, 0.375], ["Cl", "16h", 0, 0.0667, 0.1893]]}}, "notes_on_the_results": {"notes": ["Through its 8 Cl, Pb shares edges with 4 Pb and 2 Zn, and corners with 4 Zn. Through its 4 Cl, Zn shares edges with 2 Pb, and corners with 4 Pb.", "No moments survive from a start with parallel spins.", "The band gap is indirect, from a point near k = (0.4, 0.4, 0) to a point near k = (0, 0, 0.24). The least direct gap lies at a point near k = (0.44, 0.44, 0.01). Here k is in the reciprocal axes of the conventional cell."], "on_the_method": {"known_error": "On compounds with a large volume per atom in our tests, it missed measured formation enthalpies by 0.06 eV per atom and volumes by 1.7% on average. Its competing phases and elements may have used any of our builds. Put on one zero, their energies agreed within 0.13 meV per atom in nine of ten, but about one magnetic run in fifty ended in another state."}}, "run_times": {"relaxation_and_ground_state": ["The learned potential PET-MAD, first guess at the structure, which DFT may not use (12 atoms): 15 s on 4 vCPUs (AMD EPYC).", "r²SCAN+rVV10 single point, 2 runs (12 atoms, 3×3×3 k-mesh): 5 s and 6 s (spin-polarised) on 4 vCPUs (AMD EPYC).", "r²SCAN+rVV10 relaxation (12 atoms, 3×3×3 k-mesh, 6 steps): 15 s on 4 vCPUs (Intel Xeon).", "r²SCAN+rVV10 relaxation (12 atoms, 5×5×5 k-mesh, 2 steps): 6 s on 16 vCPUs (Intel Xeon).", "r²SCAN+rVV10 single point with band energies, 4 runs (12 atoms, 3×3×3 k-mesh): from 6 s (bands at 37 k-points) to 12 s (bands at 48 k-points) on 16 vCPUs, summing to 33 s.", "r²SCAN+rVV10 single point with band energies, 2 runs (12 atoms, 3×3×3 k-mesh): 6 s (bands at 17 k-points) and 7 s (bands at 24 k-points) on 4 vCPUs (AMD EPYC).", "r²SCAN+rVV10+SOC single point with band energies, 2 runs (12 atoms, 3×3×3 k-mesh): 5 s (bands at 13 k-points) and 9 s (with a search for the band edges over many further k-points) on 16 vCPUs.", "Together these used 18 vCPU-minutes."]}}